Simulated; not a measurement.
{"formula": "PdPaBr6", "space_group": "C2/m", "property": "Bader charges", "method": {"name": "r²SCAN+rVV10, with Bader's analysis of the density", "program": "our DFT code", "known_error": "In our tests on over 100 crystals, our DFT code's and VASP's mean charges of an element differed by 0.01 e in the median, and by about 0.3 e at most, in perchlorates, where our DFT code's match a calculation with all the electrons."}, "notes": ["A Bader charge is not an oxidation state: in a salt it's usually smaller, and in an alloy it also counts how the atoms share the space.", "Our own script averages the atoms' charges, and gives any maximum of the density on a bond between two like atoms of a non-metal or metalloid to those atoms.", "The values leave out spin–orbit coupling.", "The remaining notes are on the crystal's structure and ground state.", "Few compounds of Pa have been made, so a missing competing phase is likelier than usual.", "Without a U, the gap in r²SCAN+rVV10 of a compound with moments on an open d shell can be several times too narrow.", "r²SCAN+rVV10 can choose the wrong magnetic order, or give one to a crystal that really has none."], "caution": "The crystal's structure or ground state is in some doubt; see the notes after the results.", "structure": {"cell": {"a": 6.894, "b": 11.561, "c": 7.329, "beta": 121.89}, "sites": [["Pd", "2a", 0, 0, 0], ["Pa", "2c", 0, 0, 0.5], ["Br", "4i", 0.4566, 0, 0.7287], ["Br", "8j", -0.0019, 0.1684, 0.7621]], "relaxed_in": "r²SCAN+rVV10", "starting_structure": "a calculated one from the Alexandria database"}, "values": {"mean_charges_e": {"Pd": 0.4, "Pa": 2.39, "Br": -0.46}, "mean_basin_volumes_Å3": {"Pd": 19.7, "Pa": 18.9, "Br": 34.9}}, "ground_state": {"method": "r²SCAN+rVV10", "program": "our DFT code", "energy_above_hull_meV_per_atom": 27, "magnetic_order": "antiferromagnetic"}, "notes_on_the_results": {"notes": ["The remaining notes are on the crystal's structure and ground state.", "The crystal's relaxation moved far from the starting structure."]}, "run_times": {"this_property": ["Our DFT code, r²SCAN+rVV10 single point with Bader charges (16 atoms, 108 k-points, spin-polarised): 21 s on 16 vCPUs (AMD EPYC)."]}}